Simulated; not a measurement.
{"formula": "ZrTa2W", "space_group": "P4/mmm", "property": "Bader charges", "method": {"name": "r²SCAN, with Bader's analysis of the density", "program": "our DFT code", "known_error": "In our tests on over 100 crystals, our DFT code's and VASP's mean charges of an element differed by 0.01 e in the median, and by about 0.3 e at most, in perchlorates, where our DFT code's match a calculation with all the electrons."}, "notes": ["A Bader charge is not an oxidation state: in a salt it's usually smaller, and in an alloy it also counts how the atoms share the space.", "Our own script averages the atoms' charges, and gives any maximum of the density on a bond between two like atoms of a non-metal or metalloid to those atoms.", "Electrons between the atoms, as in an electride, count as an atom's unless the density has a maximum there.", "The values leave out spin–orbit coupling."], "values": {"mean_charges_e": {"Zr": 0.83, "Ta": -0.01, "W": -0.82}, "mean_basin_volumes_Å3": {"Zr": 16.6, "Ta": 19.1, "W": 19.6}}, "structure": {"cell": {"a": 3.261, "c": 7.005}, "sites": [["Zr", "1a", 0, 0, 0], ["Ta", "2h", 0.5, 0.5, 0.2794], ["W", "1b", 0, 0, 0.5]], "relaxed_in": "r²SCAN", "starting_structure": "a calculated one from the Alexandria database"}, "ground_state": {"method": "r²SCAN", "program": "our DFT code", "energy_above_hull_meV_per_atom": 120, "magnetic_order": "none"}, "run_times": {"this_property": ["Our DFT code, r²SCAN single point with Bader charges (4 atoms, 2,800 k-points): 28 s on 4 vCPUs (Intel Xeon)."]}}